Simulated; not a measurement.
{"formula": "C4H12Cu2F4N2O4", "space_group": "C2/c", "property": "band gap", "method": {"name": "HSE06, without phonons or spin–orbit coupling", "program": "dft", "known_error": "In our tests on nine magnetic oxides of copper, HSE06's gap was always wider than the measured one, by 1.4 eV on average."}, "notes": ["Excitations within a partly filled d shell can absorb light far below this gap.", "The remaining notes are on the crystal's structure and ground state.", "r²SCAN binds monovalent Cu in oxides too weakly against divalent Cu and the metal, by about 0.1 eV for each Cu atom in our test against measurement. So it makes Cu₂O unstable against CuO and Cu, though the real one is stable.", "r²SCAN+rVV10 can choose the wrong magnetic order, or give one to a crystal that really has none."], "structure": {"cell": {"a": 20.537, "b": 7.503, "c": 6.484, "beta": 95.35}, "sites": [["N", "8f", 0.1848, 0.248, 0.42], ["H", "8f", 0.0408, 0.148, 0.5637], ["H", "8f", 0.0446, 0.3584, 0.5661], ["H", "8f", 0.1046, 0.1457, 0.8899], ["H", "8f", 0.1083, 0.3542, 0.8919], ["H", "8f", 0.1725, 0.0439, 0.6273], ["H", "8f", 0.2089, 0.4522, 0.228], ["Cu", "8f", 0.0804, 0.2506, 0.2339], ["C", "8f", 0.2073, 0.1359, 0.5702], ["C", "8f", 0.2275, 0.3617, 0.3501], ["O", "8f", 0.03, 0.255, 0.4777], ["O", "8f", 0.1223, 0.2475, 0.975], ["F", "8f", 0.0738, 0.0032, 0.7276], ["F", "8f", 0.0804, 0.4956, 0.7254]], "relaxed_in": "r²SCAN+rVV10", "starting_structure": "a measured one, of the deuterated compound, from the Crystallography Open Database"}, "values": {"band_gap_eV": 4.2, "gap_type": "direct", "valence_top_at": "Γ", "conduction_bottom_at": "Γ", "least_direct_gap_eV": 4.2, "sizes_of_the_largest_moments_within_atomic_spheres_μB": {"Cu": 0.81}}, "ground_state": {"method": "r²SCAN+rVV10", "program": "dft", "energy_above_hull_meV_per_atom": 156, "band_gap_eV": 1.46, "magnetic_order": "antiferromagnetic"}, "notes_on_the_results": {"notes": ["The remaining notes are on the crystal's structure and ground state.", "Its volume ends 8% smaller than in the measured structure from which it began. The calculation leaves out thermal and zero-point expansion."]}, "run_times": {"this_property": ["HSE06 single point with band energies (56 atoms, 15 k-points, bands at 6 k-points, spin-polarised): 81 s on 16 vCPUs (AMD EPYC)."]}}